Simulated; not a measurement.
{"formula": "Y3PtGa3Ge2", "space_group": "P-62m", "property": "Bader charges", "method": {"name": "r²SCAN, with Bader's analysis of the density", "program": "our DFT code", "known_error": "In our tests on over 100 crystals, our DFT code's and VASP's mean charges of an element differed by 0.01 e in the median, and by about 0.3 e at most, in perchlorates, where our DFT code's match a calculation with all the electrons."}, "notes": ["A Bader charge is not an oxidation state: in a salt it's usually smaller, and in an alloy it also counts how the atoms share the space.", "Our own script averages the atoms' charges, and gives any maximum of the density on a bond between two like atoms of a non-metal or metalloid to those atoms.", "Electrons between the atoms, as in an electride, count as an atom's unless the density has a maximum there.", "The values leave out spin–orbit coupling."], "structure": {"cell": {"a": 7.002, "c": 4.206}, "sites": [["Y", "3f", 0.4122, 0, 0], ["Pt", "1a", 0, 0, 0], ["Ga", "3g", 0.7658, 0, 0.5], ["Ge", "2d", "1/3", "2/3", 0.5]], "relaxed_in": "r²SCAN", "starting_structure": "a calculated one from the Alexandria database"}, "values": {"mean_charges_e": {"Y": 1.62, "Pt": -1.68, "Ga": -0.04, "Ge": -1.53}, "mean_basin_volumes_Å3": {"Y": 15.8, "Pt": 25.0, "Ga": 17.9, "Ge": 26.3}}, "ground_state": {"method": "r²SCAN", "program": "our DFT code", "energy_above_hull_meV_per_atom": 12, "magnetic_order": "none"}, "run_times": {"this_property": ["Our DFT code, r²SCAN single point with Bader charges (9 atoms, 588 k-points): 30 s on 4 vCPUs (AMD EPYC)."]}}